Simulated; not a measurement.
{"formula": "Ag2UO2(SeO3)2", "space_group": "P2_1/c", "property": "spin–orbit splittings at the band edges", "method": {"name": "r²SCAN with spin–orbit coupling", "program": "dft", "known_error": "In our tests on 11 semiconductors with no atom heavier than tellurium, r²SCAN's split-off energies were typically 5% under the measured ones (in Carrier and Wei, arXiv:cond-mat/0403409), while its gaps are usually too narrow, and its spin splittings have had only one test against measurement (Sakano et al., arXiv:1205.3005)."}, "notes": ["The bands, and so the gap, were made self-consistent with spin–orbit coupling, with no atom moved.", "The crystal has an inversion, which with time reversal keeps every level twofold, so no band's spins are split.", "Coordinates of k are in the reciprocal axes of the conventional cell.", "The remaining notes are on the crystal's structure and ground state.", "Where empty 5f levels set the gap, that in r²SCAN can be far narrower than a hybrid functional's, and we haven't tested it against measurement.", "With spin–orbit coupling a gap in r²SCAN is usually too narrow, so it needn't be nearer the real one than the gap without."], "caution": "The crystal's structure or ground state is in some doubt; see the notes after the results.", "values": {"r²SCAN_gap_without_the_coupling_eV": 1.66, "r²SCAN_gap_with_the_coupling_eV": 1.42, "valence_top_at": "Γ", "conduction_bottom_at": "near k = (0.39, 0.11, 0.17)", "valence_spin_splitting_meV": 0, "valence_spin_splitting_coefficient_α_eV_Å": 0, "conduction_spin_splitting_meV": 0, "conduction_spin_splitting_coefficient_α_eV_Å": 0}, "structure": {"cell": {"a": 5.833, "b": 6.584, "c": 21.608, "beta": 99.77}, "sites": [["Ag", "4e", 0.2396, 0.1151, 0.3389], ["Ag", "4e", 0.2594, 0.5947, 0.0438], ["U", "4e", 0.2285, 0.0757, 0.1448], ["Se", "4e", 0.2439, 0.1557, 0.9756], ["Se", "4e", 0.2945, 0.5487, 0.2237], ["O", "4e", 0.0378, 0.6401, 0.5639], ["O", "4e", 0.0393, 0.6753, 0.3382], ["O", "4e", 0.1932, 0.2554, 0.5462], ["O", "4e", 0.1527, 0.7345, 0.6952], ["O", "4e", 0.3273, 0.1213, 0.4474], ["O", "4e", 0.3484, 0.0655, 0.6568], ["O", "4e", 0.424, 0.1306, 0.25], ["O", "4e", 0.4979, 0.5293, 0.63]], "relaxed_in": "r²SCAN", "starting_structure": "a measured one from the Crystallography Open Database"}, "ground_state": {"method": "r²SCAN", "program": "dft", "energy_above_hull_meV_per_atom": 0, "magnetic_order": "none"}, "notes_on_the_results": {"notes": ["Without the coupling, neither edge is a threefold level that lies clear of the other bands, so no split-off energy is given.", "The remaining notes are on the crystal's structure and ground state.", "The ground state's band edges weren't searched for again with spin–orbit coupling, so its gap with that may be too wide."]}, "run_times": {"this_property": ["r²SCAN+SOC single point with band energies (52 atoms, 12 k-points, with a search for the band edges over many further k-points): 61 s on 16 vCPUs (AMD EPYC)."]}}